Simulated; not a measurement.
{"formula": "PtPb", "space_group": "P6_3/mmc", "property": "relaxed structure and ground state", "method": {"name": "LDA", "program": "dft", "in_general": "The crystal is relaxed with density functional theory in a plane-wave PAW code, using LDA, the local density approximation, with spin. DFT starts from a learned potential's guess (PET-MAD or PET-OMat) where that lies near the starting structure, and from the starting structure too where the guess goes far. A few collinear magnetic orders are tried wherever a moment survives, and the relaxation keeps the starting symmetry unless such an order lowers it. All this is at 0 K, for perfectly ordered crystals, without zero-point energy, spin–orbit coupling, a Hubbard U or long-range dispersion forces.", "caveats": ["Its PAW files were made for PBE, and in tests two programs' LDA formation energies typically differed by 0.01 eV per atom, and by 0.02 in oxides."]}, "values": {"volume_Å3_per_atom": 21.35, "density_g_per_cm3": 15.65, "formation_energy_eV_per_atom": -0.225, "band_gap_eV": 0.0, "magnetic_order": "none"}, "structure": {"cell": {"a": 4.257, "c": 5.44}, "sites": [["Pt", "2a", 0, 0, 0], ["Pb", "2c", "1/3", "2/3", 0.25]], "relaxed_in": "LDA", "starting_structure": "a calculated one from the Materials Project", "before_relaxation": {"space_group": "P6_3/mmc", "cell": {"a": 4.327, "c": 5.525}, "sites": [["Pt", "2a", 0, 0, 0], ["Pb", "2c", "1/3", "2/3", 0.25]]}}, "notes_on_the_results": {"notes": ["Relaxed PtPb: space group P6_3/mmc, 4 atoms in the primitive cell, 21.35 Å³ per atom, 15.65 g/cm³", "Neighbours: Pt has 2 Pt at 2.72 Å and 6 Pb at 2.81 Å. Pb has 6 Pt at 2.81 Å. The shortest Pb–Pb distance is 3.67 Å.", "Formation energy: −0.225 eV per atom, from fcc Pt (space group Fm-3m) and fcc Pb (space group Fm-3m).", "Magnetism: no moments. No lower state came from starting with parallel spins.", "Band gap (LDA): none, so it is a metal. The density of states at the Fermi level, averaged over about 0.1 eV, is 0.48 per eV per atom."]}, "run_times": {"this_calculation": ["LDA single point, 4 runs (4 atoms): from 4 s (135 k-points, spin-polarised) to 5 s (448 k-points, spin-polarised, light settings) on 4 vCPUs (AMD EPYC), summing to 17 s.", "LDA relaxation, 2 runs (4 atoms, 5 steps): 7 s (567 k-points) and 14 s (3,072 k-points) on 4 vCPUs (AMD EPYC).", "LDA single point with band energies (4 atoms, 567 k-points, bands at 218 k-points): 8 s on 4 vCPUs (AMD EPYC).", "Together these used 3.1 vCPU-minutes."]}}